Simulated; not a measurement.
{"formula": "V4Si2C", "space_group": "Pbam", "property": "relaxed structure and formation energy", "method": {"name": "r²SCAN", "program": "dft", "known_error": "On alloys and other crystals with few anions or none in our tests, it missed measured formation enthalpies by 0.05 eV per atom and volumes by 1.5% on average. Its competing phases and elements may have used one too. Put on one zero, their energies agreed within 0.13 meV per atom in nine of ten, but about one magnetic run in fifty ended in another state."}, "notes": ["A learned potential took the relaxation's first steps, and DFT finished it. No distortion of lower symmetry was looked for, except any that an order of spins or orbitals brings, so the crystal may be unstable against one.", "The hull is built from a list of measured and predicted phases of these elements, in the same method. Most of those were relaxed by a learned potential and then loosely by DFT, which in a few left the potential's cell as it was.", "In our tests the cohesive energies of 22 transition metals missed by 0.4 eV per atom on average, and a compound carries its elements' errors in proportion.", "The states at the Fermi level are averaged over about 0.1 eV.", "A label such as V1 counts that element's sites, in the structure's order.", "The formation energy is relative to bcc V, diamond Si and graphite.", "Our list of phases has no other structure of this formula, so none was compared."], "values": {"formation_energy_eV_per_atom": -0.576, "energy_above_hull_meV_per_atom": 97, "cohesive_energy_eV_per_atom": 5.67, "band_gap_eV": 0.0, "states_at_fermi_level_per_eV_per_atom": 0.57, "unenhanced_sommerfeld_coefficient_mJ_per_K2_per_mol_of_atoms": 1.35, "density_g_per_cm3": 5.28, "volume_Å3_per_atom": 12.21, "magnetic_order": "none", "dimensions_of_bonding": 3, "is_polar": false, "nearest_neighbours_Å": {"V–C": 2.01, "V–Si": 2.48}, "neighbours": {"V1": "2 C at 2.01 Å (94° apart), 3 Si (2 at 2.53 and 1 at 2.67 Å) and 9 V at 2.72 to 2.94 Å", "V2": "1 C at 2.01 Å, 4 Si (2 at 2.48 and 2 at 2.49 Å) and 8 V at 2.72 to 2.94 Å", "Si": "7 V at 2.48 to 2.67 Å and 3 Si (1 at 2.54 and 2 at 2.94 Å)", "C": "6 V at 2.01 Å [CV₆ octahedron, angles 86 to 94°]"}, "lowest_mixture_of_other_formulas": [{"formula": "V10Si6C", "space_group": "P-31m", "share_of_atoms": 0.789, "formation_energy_eV_per_atom": -0.683, "structure_is_by_analogy": true}, {"formula": "V6C5", "space_group": "P3_112", "share_of_atoms": 0.196, "formation_energy_eV_per_atom": -0.662, "structure_is_from": "the Materials Project"}, {"formula": "SiC", "space_group": "P6_3mc", "share_of_atoms": 0.014, "formation_energy_eV_per_atom": -0.3, "structure_is_from": "the Materials Project"}], "energy_above_that_mixture_meV_per_atom": 97}, "structure": {"cell": {"a": 6.483, "b": 8.965, "c": 2.941}, "sites": [["V", "4g", 0.1806, 0.0798, 0], ["V", "4h", 0.1404, 0.7999, 0.5], ["Si", "4g", 0.0643, 0.3659, 0], ["C", "2b", 0, 0, 0.5]], "relaxed_in": "r²SCAN", "before_relaxation": {"source": "a calculated one from the Alexandria database", "space_group": "Pbam", "cell": {"a": 6.529, "b": 9.027, "c": 2.949}, "sites": [["V", "4g", 0.1814, 0.0785, 0], ["V", "4h", 0.1407, 0.8008, 0.5], ["Si", "4g", 0.0635, 0.3658, 0], ["C", "2b", 0, 0, 0.5]]}}, "notes_on_the_results": {"notes": ["The relaxed crystal is itself among the listed phases, one from Alexandria.", "No lower state came from starting with parallel or opposed spins."]}, "run_times": {"relaxation_and_ground_state": ["The learned potential PET-OMat, first guess at the structure, which DFT may not use (14 atoms): 9 s on 4 vCPUs (AMD EPYC).", "r²SCAN single point, 12 runs (14 atoms): from 12 s (192 k-points, light settings) to 50 s (192 k-points, spin-polarised, light settings) on 4 vCPUs (AMD EPYC), summing to 6.3 min.", "r²SCAN single point, 5 runs: from 8 s (14 atoms, 192 k-points, spin-polarised, light settings) to 45 s (28 atoms, 96 k-points, spin-polarised, light settings) on 16 vCPUs, summing to 95 s.", "r²SCAN relaxation (14 atoms, 216 k-points, 7 steps): 11 s on 16 vCPUs (AMD EPYC).", "r²SCAN single point with band energies (14 atoms, 280 k-points, bands at 236 k-points): 11 s on 16 vCPUs (AMD EPYC).", "Together these used 57 vCPU-minutes."]}}